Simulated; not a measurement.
{"material": "amorphous Co₈₉Hf₁₁", "nominal_atomic_percent": {"Co": 89.0, "Hf": 11.0}, "how_its_cells_were_made": "The learned potential PET-OMat-S 1.0 cooled 4 melts of about 100 atoms (starting temperature 1900 to 2100 K) at 15 to 44 K/ps, with its pressure corrected to DFT's, to 45% of their starting temperature, and then to 300 K in a few ps. VASP, in r²SCAN at one k-point, with collinear spin from a ferromagnetic start, then relaxed each glass's atoms and volume at 0 K. So fast a quench leaves more disorder than a real glass has, and the composition may really crystallise or unmix.", "cell": "Number 3 of 4. One cell's values scatter about the glass's.", "atoms_in_the_cell": {"Co": 88, "Hf": 11}, "structure": {"method": "A learned potential's quench, relaxed in r²SCAN by VASP.", "cubic_cell_side_angstrom": 10.592, "positions_angstrom": {"Co": [[7.75, 4.67, 0.42], [4.08, 7.23, 7.44], [0.79, 7.13, 4.63], [10.52, 7.51, 9.23], [9.17, 1.69, 4.08], [7.08, 1.78, 7.78], [9.13, 0.56, 1.96], [9.18, 1.63, 8.67], [4.45, 10.5, 1.41], [2.35, 3.25, 2.94], [2.91, 0.76, 3.3], [5.1, 7.05, 3.92], [2.04, 7.79, 10.58], [9.55, 6.84, 2.72], [8.08, 8.9, 5.73], [3.91, 7.92, 1.63], [5.23, 0.35, 7.49], [1.47, 8.03, 2.53], [10.42, 5.65, 7.47], [5.62, 4.26, 9.85], [6.1, 3.99, 6.91], [6.24, 4.51, 4.42], [1.43, 9.81, 4.58], [5.19, 0.35, 3.84], [4.52, 2.23, 2.59], [0.58, 1.17, 10.49], [3.09, 1.6, 7.39], [2.52, 1.8, 1.09], [9.95, 3.03, 6.64], [2.59, 4.38, 4.96], [0.89, 1.34, 8.1], [7.73, 2.75, 5.76], [1.46, 10.11, 6.88], [0.74, 0.42, 2.54], [6.76, 0.61, 5.68], [2.88, 6.54, 3.91], [0.56, 6.45, 0.94], [8.42, 4.9, 6.22], [3.3, 0.73, 9.63], [6.6, 0.82, 1.61], [6.77, 6.44, 5.72], [0.15, 2.65, 2.26], [3.53, 9.52, 7.72], [2.73, 5.91, 1.64], [9.91, 9.88, 8.65], [1.93, 7.76, 8.13], [4.46, 5.65, 5.71], [8.37, 0.36, 10.4], [0.25, 4.84, 5.32], [9.52, 2.85, 0.06], [6.13, 3.54, 1.69], [7.94, 8.87, 1.76], [0.07, 8.28, 6.56], [10.0, 5.33, 9.84], [0.33, 3.43, 8.91], [4.29, 4.66, 3.23], [4.82, 2.04, 0.24], [8.74, 6.89, 0.51], [4.99, 2.48, 8.48], [3.48, 0.08, 5.56], [0.9, 5.17, 3.07], [7.09, 2.31, 10.27], [9.19, 6.82, 5.24], [5.88, 0.12, 9.78], [3.81, 4.04, 0.94], [8.26, 2.67, 1.92], [9.74, 4.71, 1.51], [5.94, 8.54, 0.42], [6.81, 6.54, 9.88], [1.7, 3.63, 7.06], [2.28, 9.93, 1.14], [1.3, 4.04, 0.61], [7.48, 7.63, 3.77], [3.49, 9.06, 3.58], [5.8, 8.45, 8.57], [7.97, 8.79, 9.86], [7.52, 10.36, 3.68], [1.57, 9.77, 9.3], [2.04, 6.05, 6.51], [1.73, 5.45, 9.0], [2.72, 8.2, 5.7], [5.81, 8.98, 2.75], [5.91, 6.0, 7.86], [7.48, 10.04, 7.86], [6.75, 2.23, 3.69], [3.79, 4.48, 7.68], [2.75, 3.13, 9.48], [3.9, 9.06, 9.96]], "Hf": [[8.14, 4.15, 8.56], [1.26, 1.91, 5.02], [8.34, 7.37, 7.79], [9.78, 9.17, 3.79], [9.46, 0.39, 6.33], [10.35, 9.15, 0.66], [8.7, 4.43, 3.75], [5.5, 8.84, 5.74], [4.08, 6.32, 9.89], [4.53, 2.6, 5.39], [6.12, 6.19, 1.81]]}}, "density": {"method": "The volume that VASP's r²SCAN gave after the learned potential's quench.", "known_error": "Against 31 measured amorphous metals it was 3% high on average, and its root-mean-square error in a change was 9%.", "g_per_cm3": 9.99}}